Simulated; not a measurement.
{"formula": "Cs2AuF4", "space_group": "P4/mmm", "property": "magnetic ordering temperature, exchange couplings and magnons", "method": {"name": "r²SCAN fit to collinear orders' energies, with a classical Monte Carlo", "program": "The DFT code and UppASD 6.0.2", "known_error": "On insulators in our tests, it came within a quarter of the measured ordering temperature for 8 of 17, and was mostly too high."}, "notes": ["The couplings are from the energies of collinear orders, with the relaxed crystal held. 14 runs were made, in cells of up to 28 atoms. The k-meshes have 16 to 36 points.", "The magnons are from linear spin-wave theory without anisotropy.", "The Curie–Weiss temperature is much rougher than an ordering temperature, and can have the wrong sign where couplings compete.", "A coupling's neighbours are the number of such pairs that an atom of its first site has, on average.", "With the same couplings, quantum spins S would have mean-field and Curie–Weiss temperatures (S + 1)/S times as large as these classical ones.", "The values leave out spin–orbit coupling.", "The remaining notes are on the crystal's structure and ground state.", "r²SCAN can choose the wrong magnetic order, or give one to a crystal that really has none."], "caution": "The crystal's structure or ground state is in some doubt; see the notes after the results.", "structure": {"cell": {"a": 6.752, "c": 3.904}, "sites": [["Cs", "2e", 0, 0.5, 0.5], ["Au", "1a", 0, 0, 0], ["F", "4j", 0.2191, 0.2191, 0]], "relaxed_in": "r²SCAN", "starting_structure": "a calculated one from the Alexandria database"}, "values": {"neel_temperature_K": 3.8, "mean_field_temperature_K": 5.3, "curie_weiss_temperature_K": -5.7, "model_keeps_the_order": true, "magnon_bandwidth_meV": 2.7, "fastest_magnon_speed_km_per_s": 1.6, "slowest_magnon_speed_km_per_s": 0.93, "mean_spins_with_what_they_induce_μB": {"Au": 1.0}, "chief_couplings": [{"pair": "Au–Au", "distance_Å": 3.9, "neighbours": 2, "spins": "opposed", "J_meV": -0.26}, {"pair": "Au–Au", "distance_Å": 6.75, "neighbours": 4, "spins": "opposed", "J_meV": -0.23}, {"pair": "Au–Au", "distance_Å": 7.8, "neighbours": 2, "spins": "parallel", "J_meV": -0.01}, {"pair": "Au–Au", "distance_Å": 7.8, "neighbours": 8, "spins": "parallel", "J_meV": 0.0}]}, "ground_state": {"method": "r²SCAN", "program": "dft", "energy_above_hull_meV_per_atom": 39, "magnetic_order": "antiferromagnetic"}, "notes_on_the_results": {"notes": ["They are fitted to E = −Σ J e·e over pairs of unit vectors, so a positive J favours parallel spins. There are 4 couplings, out to 7.8 Å, which take in those of longer bonds. The fit misses the energies by 0.00 meV per spin, where those energies span 1.4 meV per spin.", "All of one atom's couplings add up to: Au +1.37 meV. In such a sum each counts as positive where it favours this order. In the model, parallel spins lie 1.4 meV per spin above this order, with the structure held.", "In the model this order is stable against every small turn, so no spiral, canting or other order lies lower.", "The remaining notes are on the crystal's structure and ground state.", "Learned potentials relaxed some other structures of this formula and put them higher, and DFT didn't calculate them, so one may still be lower.", "Without a U, the gap in r²SCAN of a compound with moments on an open d shell can be several times too narrow."]}, "run_times": {"this_property": ["r²SCAN single point, 12 runs (spin-polarised): from 16 s (14 atoms, 3×3×3 k-mesh) to 59 s (28 atoms, 16 k-points) on 4 vCPUs (Intel Xeon), summing to 6.0 min.", "r²SCAN single point, 2 runs (28 atoms, 18 k-points, spin-polarised): 15 to 16 s each on 16 vCPUs (Intel Xeon).", "UppASD, classical Heisenberg Monte Carlo temperature scan with the model's ground state and spin waves (2 spins and 16 couplings per cell, supercells of some thousands of spins): 21 s on 16 vCPUs (AMD EPYC).", "Together these used 38 vCPU-minutes."]}}